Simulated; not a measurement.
{"formula": "YFe5", "space_group": "P6/mmm", "property": "magnetocrystalline anisotropy and orbital moments", "method": {"name": "r²SCAN with spin–orbit coupling, in the projected form, by second variation, summed by tetrahedra, without the spins' canting", "program": "dft", "known_error": "On 20 ferromagnetic metals in our tests, given their measured structures and orders, it had the measured easy direction for 16 and the anisotropy constant within a factor of two for 10, but another order can reverse its sign. r²SCAN has no unique form for spins that can tilt. On 60 random magnets with small cells, in the DFT code but with smearing, older PAW data and coarser k-meshes, the spin–orbit part in its multicollinear form, which we trust less, differed from the projected form's by a median of 21%, and had the other sign for 6."}, "notes": ["The anisotropy is for 0 K, and includes the dipolar energy. We haven't tested the orbital moments against measurements.", "An element's sites are numbered as they come in the structure.", "The remaining notes are on the crystal's structure and ground state.", "r²SCAN puts the magnetic metals Cr, Fe and Co too low in energy beside many of their compounds, so one that has been made can seem unstable, most of all where that element is among its competing phases.", "r²SCAN can give a metal moments that are too large, or that the real one lacks, and can choose the wrong order."], "structure": {"cell": {"a": 5.132, "c": 3.929}, "sites": [["Y", "1a", 0, 0, 0], ["Fe", "2c", "1/3", "2/3", 0], ["Fe", "3g", 0.5, 0, 0.5]], "relaxed_in": "r²SCAN", "starting_structure": "a calculated one from the Materials Project"}, "values": {"anisotropy_constant_MJ_per_m3": -0.41, "anisotropy_energy_meV_per_magnetic_atom": -0.046, "easy_plane_at_right_angles_to": "c", "direction_is_clear_of_the_k_point_error": true, "field_that_turns_it_out_of_the_plane_T": 0.65, "spin_magnetisation_T": 1.6, "orbital_moments_μB": {"spins along c": {"Y": -0.009, "Fe1": 0.042, "Fe2": 0.046}, "spins along a": {"Y": -0.006, "Fe1": 0.044, "Fe2": 0.046}}}, "ground_state": {"method": "r²SCAN", "program": "dft", "energy_above_hull_meV_per_atom": 21, "magnetic_order": "ferromagnetic"}, "notes_on_the_results": {"notes": ["Spin–orbit coupling is added to the collinear state by second variation. In r²SCAN the spin moments within atomic spheres are Y −0.37, Fe1 2.71, Fe2 2.80 μB. The magnetic atoms are taken to be those of Fe1 and Fe2.", "The spins lie in the plane at right angles to c. Along c they cost 0.046 meV per magnetic atom more, so K = −0.41 MJ/m³, to within about 0.01 from the k-points and how they are summed.", "In meV per magnetic atom, the energy along a less that along c is made of −0.085 from spin–orbit coupling in second variation with smearing, +0.000 from removing the smearing and +0.039 from the dipolar fields between the atoms (without a sample's shape). Half the change in each element's spin–orbit energy is Y −0.016, Fe −0.069. That splits what two elements cause together equally between them, and would add up to the first part if second order were exact.", "Orbital moments are means over a site's atoms, projected on orthogonalised (Löwdin) atomic orbitals, in second variation, and positive where parallel to the atom's spin.", "As a magnet it has no easy axis, and so no magnetic hardness.", "The dipolar part is summed over the spin density of the run without spin–orbit coupling. It leaves out each atom's field on itself, taking an atom to be all the points that lie nearest to it. With touching spheres as the atoms, it would be +0.041 meV per magnetic atom, in place of +0.039.", "In its projected form, r²SCAN sees the spin density only along the direction that is being tested, so a tilt of the spins away from that direction has no exchange field. Symmetry lets the spins cant when they lie along some of these directions. The projected form leaves out the energy of that canting, which can exceed the whole anisotropy, and reverse its sign.", "The finest k-mesh has 5,120 points. The directions' energies are summed on it by tetrahedra, which have no smearing but converge more slowly with the k-mesh. The density, the spin and orbital moments and the elements' shares have a Gaussian smearing of 0.1 eV. The PAW data and the cutoff, of 561 eV, are the defaults of the DFT code."]}, "run_times": {"this_property": ["r²SCAN single point (6 atoms, 640 k-points, spin-polarised): 28 s on 4 vCPUs (Intel Xeon).", "NumPy and SciPy, dipolar sum over the spin density: 6 s on 4 vCPUs (Intel Xeon).", "r²SCAN single point with force-theorem magnetic anisotropy, continued from the converged state (6 atoms, 640 k-points, 5,120-point k-mesh for the non-self-consistent bands, spin-polarised): 4.1 min on 4 vCPUs (Intel Xeon).", "Together these used 19 vCPU-minutes."]}}